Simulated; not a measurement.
{"formula": "BaAg2Ga6", "space_group": "Immm", "property": "electric field gradients and quadrupole couplings", "method": {"name": "r²SCAN", "program": "dft", "known_error": "In our tests on 74 crystals, 83 quadrupole couplings of various elements lay typically 10% from the measured ones, and within 25% four times in five, though small ones can be far off."}, "notes": ["The gradients are for atoms at rest. Vzz is the tensor's principal value of largest size. A coupling is the size of eQVzz/h, for the isotope's tabulated quadrupole moment Q (Stone, IAEA, INDC(NDS)-0833, 2021). A site's number counts its element's sites in the structure's order."], "caution": "Some of these results are doubtful; see the notes after them.", "structure": {"cell": {"a": 4.436, "b": 7.482, "c": 11.649}, "sites": [["Ba", "2a", 0, 0, 0], ["Ag", "4j", 0.5, 0, 0.3833], ["Ga", "4h", 0, 0.1662, 0.5], ["Ga", "8l", 0, 0.2993, 0.3004]], "relaxed_in": "r²SCAN", "starting_structure": "a calculated one from the Alexandria database"}, "values": {"sites": {"Ba": {"Vzz_1e21_V_per_m2": -5.55, "asymmetry": 0.46, "isotope": "137Ba", "quadrupole_coupling_size_MHz": 31.7, "highest_NQR_line_MHz": 16.4}, "Ag": {"Vzz_1e21_V_per_m2": -4.82, "asymmetry": 0.55}, "Ga1": {"Vzz_1e21_V_per_m2": 7.83, "asymmetry": 0.28, "Vzz_axis": "along a", "isotope": "69Ga", "quadrupole_coupling_size_MHz": 32.4, "highest_NQR_line_MHz": 16.4}, "Ga2": {"Vzz_1e21_V_per_m2": 5.84, "asymmetry": 0.69, "Vzz_axis": "at 73° to its shortest bond (to Ga)", "isotope": "69Ga", "quadrupole_coupling_size_MHz": 24.2, "highest_NQR_line_MHz": 13.0}}}, "ground_state": {"method": "r²SCAN", "program": "dft", "energy_above_hull_meV_per_atom": 90, "magnetic_order": "none"}, "notes_on_the_results": {"notes": ["By Löwdin's projections, Ga1's p orbital along the axis of Vzz holds 0.73 electrons, and the two across it 0.77 each on average; Ga2's p orbital along the axis of Vzz holds 0.65 electrons, and the two across it 0.76 each on average. These counts move charge from anions to cations, so they compare only between sites with like neighbours, and to about 0.03 electron. In our tests an imbalance of under 0.2 electron followed the gradient poorly.", "At Ba and Ag, a coarser mesh of k-points may change the gradient by up to a quarter, or by 0.04 × 10²¹ V/m² where it is small."]}, "run_times": {"this_property": ["r²SCAN single point with electric field gradients, 2 runs (9 atoms): 14 s (1,080 k-points) and 26 s (2,160 k-points) on 16 vCPUs (AMD EPYC).", "r²SCAN single point (9 atoms, 540 k-points): 37 s on 4 vCPUs (AMD EPYC).", "Together these used 13 vCPU-minutes."]}}